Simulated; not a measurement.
{"property": "binding energies and charge levels of a defect pair", "host": "crystalline InGaZnO₄, with Ga and Zn ordered in rows", "formula": "InGaZnO4", "space_group": "P2/m", "defect": "W on a site of In next to a vacancy of Zn", "symbol": "W_In–v_Zn", "method": "The defects' values and the gaps are calculated by DFT, and not measured. The main ones are the hybrid HSE06's, with PBE0's and r²SCAN's beside them where those were obtained. The program is the DFT code, a plane-wave PAW code, at 420 eV, with one mean-value k-point in each supercell. In every functional the cell is held at r²SCAN's lattice, and the host's sites and the distances between them are r²SCAN's. At each charge r²SCAN relaxed many starts in the small cell (sites, bonds made or broken, spins and random moves), and the best of those in the main cell. HSE06 then relaxed the best few at the charges that might be stable, with further starts where a carrier might settle on one atom. PBE0, whose gap is wider, relaxed HSE06's lowest states again. Charged cells have Kumagai and Oba's correction (Phys. Rev. B 89, 195205), by our own code, with the static permittivity. Band edges are the perfect crystal's in the same functional, a hybrid's from a coarse mesh plus r²SCAN's change to a fine one, and they aren't shifted to the measured gap. As a check of the size, r²SCAN's lowest structures were relaxed again in the large cell. There is no spin–orbit coupling, dispersion term or vibrational energy. Each run's spin is collinear and fixed. Open shells with no net spin were tried only on dangling bonds in a covalent crystal, or where some moments had turned over by themselves. Holes on separate anions were mostly tried only with parallel spins, so their net spin is undecided.", "known_error": "Against 60 measured levels of pairs, most of them in Si and none a deep one in an oxide, this method's HSE06 missed by 0.09 eV on average and by at most 0.42, so close levels or spins may be in the wrong order, and 14 of the 60 came out metastable or at or beyond a band's edge. Against 18 measured binding energies HSE06 missed by 0.21 eV on average and by at most 0.74, nearly always binding too strongly. Other functionals' values weren't checked against measurements. Levels in wide-gap oxides and nitrides are probably less sure, since they move with the share of exact exchange. The large cell moved about 95% of r²SCAN's levels and bindings by 0.09 eV or less, though it tends to move a layered host's further. Searching 61 defects again, with three times the random moves, found a lower state in HSE06 for 5 of them, by 0.2 to 0.5 eV, and at 7 of 183 stable charges.", "definitions": "The two parts are nearest neighbours of their kinds of site, and an interstitial lies beside its partner or on an atom beside it. A binding energy is the separate parts' energy less the pair's, so it's positive where they attract. At a fixed charge the parts share it in the cheapest way that their counted states allow, which may leave a hole (h⁺) or an electron (e⁻) to the crystal. At a given Fermi level each has its own stable charge, and electrons come and go at that level. A neutral defect is the lowest of its neutral state and its charged ones with their carriers given to the crystal, at the band's edge or self-trapped. Each charge has the lowest sites, shape and spin that were found for it, so a level may join states on unlike sites. Levels are thermodynamic. Stable charges, structures and unlabelled values are HSE06's. A level at or just beyond an edge is of a localised state, and may lie inside the real gap, above all where HSE06's is too narrow. Another functional's values are for the same charges, from its own valence band, and may lie outside its own gap. They're left out where no such state was obtained in it, or its lowest isn't counted. A state isn't counted if a carrier has over 30% of its weight spread on the far half of the atoms, so shallow, hydrogen-like levels are missing, and such a donor or acceptor shows as charged across the gap. Nor is one in which the host breaks down at an extreme charge, by joining its anions with more holes than the parts bring or by further atoms leaving their sites, though most that have a milder charge's shape do count, as do most pairs with v_O at +2. Such states weren't searched in full. A state's energy is its cell's less the perfect cell's, with its electrons exchanged at the valence band's top and no reservoir for its atoms. Its nearest atoms are in Å from its middle. An atom's moment is the spin in its share of the cell, which can be a neighbour's dangling bond's. A small v is a vacancy.", "notes_with_values_in_HSE06_unless_they_name_another_method": ["Some of these results are doubtful; see the notes after them."], "band_gap_eV": {"HSE06": 2.98, "PBE0": 3.68, "r2SCAN": 1.78}, "binding_energies": {"at_fixed_charge": [{"reaction": "W_In(+3) + v_Zn(-1) → W_In–v_Zn(+2)", "binding_eV": {"HSE06": 1.64, "PBE0": 1.65, "r2SCAN": 1.67, "r2SCAN_in_the_large_cell": 1.76}}, {"reaction": "W_In(+3) + v_Zn(-2) → W_In–v_Zn(+1)", "binding_eV": {"HSE06": 2.39, "PBE0": 2.4, "r2SCAN": 2.41, "r2SCAN_in_the_large_cell": 2.48}}, {"reaction": "W_In(+2) + v_Zn(-2) → W_In–v_Zn(0)", "binding_eV": {"HSE06": 1.67, "PBE0": 1.67, "r2SCAN": 1.66, "r2SCAN_in_the_large_cell": 1.64}}], "by_fermi_level_in_HSE06": [{"fermi_level": "the valence band's top", "reaction": "W_In(+3) + v_Zn(+1) + 2 e⁻ → W_In–v_Zn(+2)", "doubt": "Undecided, since in HSE06 it would move by -0.7 eV with the rearranged states that aren't counted.", "binding_eV": {"HSE06": -0.85}}, {"fermi_level": "mid-gap", "reaction": "W_In(+3) + v_Zn(-2) → W_In–v_Zn(+1)", "binding_eV": {"HSE06": 2.39}}, {"fermi_level": "the conduction band's bottom", "reaction": "W_In(+1) + v_Zn(-2) → W_In–v_Zn(0) + e⁻", "binding_eV": {"HSE06": 1.28}}], "between_neutral_defects_in_HSE06": {"binding_eV": {"HSE06": 4.92}, "with_their_carriers_in_the_crystal": ["W_In(+1)"]}}, "stable_charges_in_HSE06": [2, 1, 0], "charge_transition_levels": [{"transition": "(+2/+1)", "above_valence_band_eV": {"HSE06": 0.36, "PBE0": 0.75, "r2SCAN": -0.23, "r2SCAN_in_the_large_cell": -0.21}, "below_conduction_band_in_HSE06_eV": 2.63}, {"transition": "(+1/0)", "above_valence_band_eV": {"HSE06": 2.75, "PBE0": 3.13, "r2SCAN": 1.97, "r2SCAN_in_the_large_cell": 1.98}, "below_conduction_band_in_HSE06_eV": 0.23}], "parts_alone": {"W_In": {"stable_charges_in_HSE06": [3, 2, 1], "charge_transition_levels": [{"transition": "(+3/+2)", "above_valence_band_eV": {"HSE06": 2.03, "PBE0": 2.41, "r2SCAN": 1.22, "r2SCAN_in_the_large_cell": 1.14}, "below_conduction_band_in_HSE06_eV": 0.95}, {"transition": "(+2/+1)", "above_valence_band_eV": {"HSE06": 2.59, "PBE0": 2.97, "r2SCAN": 1.79, "r2SCAN_in_the_large_cell": 1.79}, "below_conduction_band_in_HSE06_eV": 0.39}]}, "v_Zn": {"stable_charges_in_HSE06": [1, -2], "charge_transition_levels": [{"transition": "(+1/-2)", "above_valence_band_eV": {"HSE06": 1.2, "r2SCAN": 0.21}, "below_conduction_band_in_HSE06_eV": 1.78}], "levels_of_metastable_charges_between": [{"transition": "(+1/0)", "above_valence_band_eV": {"HSE06": 1.27}, "below_conduction_band_in_HSE06_eV": 1.72}, {"transition": "(0/-1)", "above_valence_band_eV": {"HSE06": 1.22, "PBE0": 1.6}, "below_conduction_band_in_HSE06_eV": 1.76}, {"transition": "(-1/-2)", "above_valence_band_eV": {"HSE06": 1.11, "PBE0": 1.49, "r2SCAN": 0.51, "r2SCAN_in_the_large_cell": 0.51}, "below_conduction_band_in_HSE06_eV": 1.88}]}}, "states": [{"method": "HSE06", "charge": 3, "stable_for_fermi_levels_eV": null, "net_spin_μB": 2, "structure": "One W lies on a 6-fold site of In, with 6 O at 1.81 to 2.16 Å. A 5-fold site of Zn is empty, 3.36 Å from the W. Its largest moments, in μB, are 0.87 on O and 0.83 on O.", "energy_eV": {"HSE06": -1464.943}, "of_which_Kumagai_Oba_correction_eV": 0.861}, {"method": "HSE06", "charge": 2, "stable_for_fermi_levels_eV": [0.0, 0.36], "net_spin_μB": 1, "structure": "One W lies 0.56 Å from a 6-fold site of In, with 7 O at 1.80 to 2.38 Å. A 5-fold site of Zn is empty, 3.11 Å from the W. Its largest moments, in μB, are 0.86 on O.", "energy_eV": {"HSE06": -1465.332}, "of_which_Kumagai_Oba_correction_eV": 0.327, "nearest_atoms": ["W 0.03 0.97 -1.21", "O -0.06 -0.79 -0.82", "O -1.65 1.76 -0.83", "O 1.69 1.85 -0.75", "O 0.06 1.20 0.78", "O 1.76 -1.88 1.43", "O 0.01 2.57 -2.57", "O -1.83 -2.01 1.53", "O 1.43 0.14 -2.60", "O -1.54 0.05 -2.76", "O 0.10 -0.89 3.62"], "next_state_found": {"method": "HSE06", "higher_by_eV": {"HSE06": 0.07}, "net_spin_μB": 1, "structure": "One W lies 0.56 Å from a 6-fold site of In, with 7 O at 1.80 to 2.39 Å. A 5-fold site of Zn is empty, 3.11 Å from the W. Its largest moments, in μB, are 0.83 on O."}}, {"method": "HSE06", "charge": 1, "stable_for_fermi_levels_eV": [0.36, 2.75], "net_spin_μB": 0, "structure": "One W lies 0.58 Å from a 6-fold site of In, with 7 O at 1.80 to 2.41 Å. A 5-fold site of Zn is empty, 3.10 Å from the W.", "energy_eV": {"HSE06": -1464.975}, "of_which_Kumagai_Oba_correction_eV": 0.034, "nearest_atoms": ["W 0.03 0.97 -1.21", "O -0.08 -0.78 -0.81", "O -1.65 1.76 -0.83", "O 1.69 1.85 -0.75", "O 0.05 1.22 0.78", "O 1.76 -1.93 1.66", "O 0.01 2.56 -2.58", "O -1.84 -2.01 1.51", "O 1.43 0.13 -2.58", "O -1.55 0.04 -2.77", "O 0.06 -0.86 3.63"], "next_state_found": {"method": "HSE06", "higher_by_eV": {"HSE06": 0.31}, "net_spin_μB": 0, "structure": "One W lies on a 6-fold site of In, with 6 O at 1.80 to 2.08 Å. A 5-fold site of Zn is empty, 3.52 Å from the W. Of the host's other atoms, these have drawn together: In–O from 3.38 to 2.17 Å. Of the host's other atoms, these have drawn apart: O–In from 2.23 to 3.06 Å."}}, {"method": "HSE06", "charge": 0, "stable_for_fermi_levels_eV": [2.75, 2.98], "net_spin_μB": 1, "structure": "One W lies 0.59 Å from a 6-fold site of In, with 7 O at 1.87 to 2.60 Å. A 5-fold site of Zn is empty, 3.12 Å from the W. Its largest moments, in μB, are 0.74 on W.", "energy_eV": {"HSE06": -1462.224}, "of_which_Kumagai_Oba_correction_eV": 0, "nearest_atoms": ["W 0.05 0.98 -1.21", "O -0.09 -0.86 -0.91", "O -1.71 1.80 -0.81", "O 0.04 1.20 0.77", "O 1.74 1.92 -0.70", "O 1.75 -1.93 1.66", "O 0.00 2.59 -2.57", "O -1.87 -2.03 1.52", "O 1.48 0.11 -2.58", "O 0.04 -0.88 3.62", "O -1.69 -0.02 -2.85"], "next_state_found": {"method": "HSE06", "higher_by_eV": {"HSE06": 0.1}, "net_spin_μB": 1, "structure": "One W lies on a 6-fold site of In, with 6 O at 1.81 to 2.11 Å. A 5-fold site of Zn is empty, 3.43 Å from the W. Its largest moments, in μB, are 0.76 on W."}}, {"method": "HSE06", "charge": -1, "stable_for_fermi_levels_eV": null, "net_spin_μB": 2, "structure": "One W lies on a 6-fold site of In, with 6 O at 1.92 to 2.14 Å. A 5-fold site of Zn is empty, 3.50 Å from the W. Its largest moments, in μB, are 1.50 on W.", "energy_eV": {"HSE06": -1458.764}, "of_which_Kumagai_Oba_correction_eV": 0.222}], "search": {"charges_tried": [-1, 0, 1, 2, 3, 4], "r2SCAN_relaxations_in_the_small_cell": 401, "r2SCAN_relaxations_in_the_main_cell": 45, "HSE06_relaxations": 15}, "host_crystal": {"lattice": "relaxed in r²SCAN", "primitive_cell_Å": ["6.6339 0.0247 0.0277", "-1.6478 2.8541 0.0000", "1.6985 0.9806 8.6079"], "atoms_Å": ["Ga 1.6543 2.8578 0.0470", "In 1.6927 2.8800 5.5759", "Ga 0.0327 1.9216 2.4968", "O 1.6350 2.8467 2.2002", "O 0.0520 1.9327 0.3436", "O 6.6606 1.9428 4.4664", "O 5.0066 0.9878 6.7130", "Zn 1.6929 0.9774 8.5639", "In 5.0097 2.8923 5.5897", "Zn 3.3403 1.9285 2.5878", "O 5.0529 2.9173 2.3209", "O 3.2680 1.8868 0.2505", "O 3.3670 1.9440 4.5695", "O 1.6662 0.9620 6.5822"], "static_permittivity_in_r2SCAN_xx_yy_zz": [9.2, 9.1, 17.2], "supercells": {"small": {"atoms": 84, "nearest_image_Å": 9.9}, "main": {"atoms": 168, "nearest_image_Å": 13.2, "matrix": [[-2, -3, 1], [0, 3, -1], [-1, -3, -1]], "k_point": [0.147, 0.187, -0.292]}, "large": {"atoms": 336, "nearest_image_Å": 17.3}}}, "notes_on_the_results": {"notes_with_values_in_HSE06_unless_they_name_another_method": ["W_In(+3) fits a point charge poorly, so its correction may be off by 0.2 eV, by a rough estimate.", "v_Zn(+1) has more of the host's atoms off their sites than at -2, so its further carriers may be held by the rearranged host as much as by the defect.", "v_Zn(+1) wasn't searched in full, and its shape wasn't carried to further charges or to pairs, so a pair's binding against it may be too weak.", "v_Zn(0) has more of the host's atoms off their sites than at -2, so its further carriers may be held by the rearranged host as much as by the defect.", "v_Zn(+2) has a state in which atoms of the host have joined or left their sites to take the further holes, which isn't counted. It would lie under the less positive charges for a Fermi level below 0.72 eV."]}, "run_times": ["search of many r²SCAN relaxations, four at a time, in the small cell, 10 runs (83 to 84 atoms): 1,062 to 4,199 s each on 16 vCPUs (AMD EPYC).", "r²SCAN relaxation, in the main cell, 46 runs: 84 to 527 s each on 8 vCPUs (AMD EPYC, Intel Xeon).", "HSE06 band edges, in the primitive cell (14 atoms): 20 s on 32 vCPUs (AMD EPYC).", "r²SCAN band edges, in the primitive cell, 2 runs (14 atoms): 8 to 75 s each on 32 vCPUs (AMD EPYC).", "HSE06 relaxation, in the main cell, 16 runs: 7 to 26 s each on one H100.", "r²SCAN relaxation, in the large cell: 64 s on 32 vCPUs (AMD EPYC).", "r²SCAN relaxation, in the large cell, 3 runs: 8 to 13 s each on one H100.", "PBE0 relaxation, in the main cell, 4 runs: 7 to 12 s each on one H100.", "PBE0 band edges, in the primitive cell (14 atoms): 19 s on 32 vCPUs (AMD EPYC)."]}